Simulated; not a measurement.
{"formula": "Y10IrAl3", "space_group": "P6_3/mmc", "property": "surface energy and work function", "of": {"face": "(1 0 -1 1)", "terminations": ["2 Y, with 2 Y at 0.37 Å and 3 Y at 0.91 Å beneath it as cut", "Y, with 2 Al at 0.20 Å beneath it as cut"]}, "method": {"name": "r²SCAN on a slab", "program": "dft", "known_error": "In our r²SCAN tests, work functions were 0.2 eV too low on average and up to 0.7 (37 faces of 16 crystals), and five elements' mean surface energies within 21% of measurement; compounds' are untested."}, "notes": ["The surface stress is rough: in our test on one face of a metal, it went from 0.8 to 1.9 N/m with the mesh and the thickness.", "The cut breaks 23.6 Y–Y (3.51 to 3.66 Å), 13.0 Y–Al (3.06 to 3.52 Å), 1.6 Al–Al (3.27 Å) and 1.6 Y–Ir (2.79 to 3.47 Å) bonds per nm², for the two new faces together.", "The slab's two sides differ, so its energy and stress are their means, and any pair of numbers is in the order of the terminations.", "The slab is bare and stoichiometric. A learned potential (PET-OMat) chose its cut and starting positions, from which r²SCAN relaxed it, with its middle held. A reconstruction may have been missed, and no other thickness was tried.", "The values leave out spin–orbit coupling."], "structure": {"cell": {"a": 9.643, "c": 9.621}, "sites": [["Y", "2a", 0, 0, 0], ["Y", "6h", 0.541, 0.082, 0.25], ["Y", "12k", 0.2074, 0.4148, 0.0597], ["Ir", "2c", "1/3", "2/3", 0.25], ["Al", "6h", 0.8871, 0.7742, 0.25]], "relaxed_in": "r²SCAN", "starting_structure": "a calculated one from the Materials Cloud three-dimensional crystals database, as copied in the data set Massive Atomic Diversity", "slab": {"atoms": 56, "thickness_A": 12.6, "surface_cell": {"a": 9.64, "b": 13.62, "gamma": 69.3}}}, "values": {"mean_surface_energy_J_per_m2": 1.18, "work_function_eV": [2.88, 3.17], "mean_tensile_surface_stress_averaged_over_directions_N_per_m": 1.1, "outer_atoms_move_out_from_slab_middle_A": [{"Y": -0.11}, {"Y": -0.2}]}, "ground_state": {"method": "r²SCAN", "program": "dft", "energy_above_hull_meV_per_atom": 8, "magnetic_order": "none"}, "notes_on_the_results": {"notes": ["Another cut of this face gives 1.21 J/m².", "Another cut of this face gives 1.21 J/m², as the mean of its two sides."]}, "run_times": {"this_property": ["The learned potential PET-OMat, first guess at the structure, which DFT may not use (28 atoms): 7 s on 4 vCPUs (Intel Xeon).", "The learned potential PET-OMat, screening and relaxations of candidate slabs, 3 runs (at most 112 atoms): from 76 s (1 face) to 7.2 min (13 faces) on 16 vCPUs, summing to 11 min.", "r²SCAN relaxation in a fixed cell, 7 runs (cell with vacuum): from 91 s (56 atoms, 16 k-points, 6 steps) to 5.4 min (112 atoms, 12 k-points, 8 steps) on 16 vCPUs (AMD EPYC), summing to 20 min.", "r²SCAN single point, 12 runs: from 24 s (28 atoms, 252 k-points) to 4.4 min (112 atoms, 24 k-points, cell with vacuum) on 16 vCPUs (AMD EPYC), summing to 25 min.", "Together these used 15 vCPU-hours.", "These runs were for 7 cuts of its faces together."]}}